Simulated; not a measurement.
{"what": "the F 1s, Ge 2p and O 1s XPS lines at a defect", "defect": "a dangling bond on Ge, backed by two Ge and one Si", "passivant": "F", "place": "0.5 Å into the Si₀.₂₅Ge₀.₇₅ from interface 2, relaxed Si₀.₂₅Ge₀.₇₅(001) under SiO₂", "stack": "SiO₂ on relaxed Si₀.₂₅Ge₀.₇₅(001)", "series": ["XPS lines: F on the dangling bonds in a stack of SiO₂ on relaxed Si₀.₂₅Ge₀.₇₅(001)"], "model": "The clean cell has 212 atoms and is 11.2 × 11.2 Å in the plane. It repeats 18 Å of Si₀.₂₅Ge₀.₇₅ and 12 Å of amorphous SiO₂, with no vacuum. In the plane the Si₀.₂₅Ge₀.₇₅ has r²SCAN's lattice constant (a = 5.611 Å). The alloy is ordered, but its atoms that bond to the film's anions are all Si, and those that bear H are Ge. Its band edges are those of a 16-atom cell of another order, which in r²SCAN lay within 0.06 eV (about 10% of the gap) of the mean of six random 64-atom ones. The film is one small, fully bonded network of about 2.2 g/cm³, which stands in for the glass. The channel's atoms with one, two and three bonds to O number 5, 2 and 1 at interface 1, and 4, 3 and 2 at interface 2. The cell has the bonds of a model of SiO₂ on relaxed Si₀.₅Ge₀.₅(001). That is one of 48 networks that were annealed by switching bonds under a model of springs, with four H atoms on chosen sorts of site. The learned potential PET-MAD relaxed the lowest, and r²SCAN chose among eight for a low energy, a clean gap, a small field in the channel and a usual density. The cell was aged until 47 anneals and pushes with PET-MAD proposed nothing that r²SCAN put 0.01 eV lower. r²SCAN then relaxed its atoms and its period. A real interface has many local structures, and this is only one. The alloy's order has two planes of pure Ge and two of half Ge in turn, which a trend with depth will follow.", "method": "XPS binding energies by ΔSCF in VASP 6.6.1, with plane waves to 420 eV and PAW potentials, in the screened hybrid HSE06, the meta-GGA r²SCAN and the GGA PBEsol, each self-consistent. A binding energy is the total energy with one core electron taken from one atom, less the ground state's, with the atoms held. The valence electrons relax about the hole. The hole is spherical and has no spin, and the other core electrons are frozen, so there are no multiplets, spin–orbit splittings, satellites or widths. The structures were relaxed beforehand in our DFT code's HSE06. The runs have the one k-point (¼, ¼, ¼). The electron leaves the cell, and the hole's periodic images are removed by this study's own solution of Komsa and Pasquarello's model, with the layers' calculated optical permittivities. That leaves a lone hole at its nearest interface, with the thick layer on each side going on for ever, and with any layer of under 8.5 Å between them as it is. No layer has free carriers. The defect has the lowest form that a search found near its site, from starts that were built by rule or proposed by learned potentials. It's named as it was built, and its bonds show what it became. Only a few of the added and near atoms have a hole. Most near ones were picked for a bond to an added atom or for the largest change of their potential in our DFT code, so they aren't typical. Each charge has the spin that a search for lower electronic states found in our DFT code, and keeps it with the hole. Of the charges that stayed at the defect, those given are up to three that HSE06 has lowest as the Fermi level crosses the gap of Si₀.₂₅Ge₀.₇₅, with the one at its top, and the neutral one of a bare O vacancy. None under −4 was tried, and those over +4 only for some impurities and added protons. The defect's own images are removed by that model too, with static permittivities, and its cell is lined up with the clean stack at the far atoms. The PAW files are F, Ge_d_GW, H, O and Si_GW. VASP's warning from BRMIX comes once, as a charged cell's run starts from neutral atoms' densities, and is harmless there. Where mixing didn't settle, a run went on by direct minimisation, and any error from FEXCP is that first try's.", "known_errors": "Against measurements, this study's HSE06 values (r²SCAN's at metals) were off on average by 0.32 eV (28.4%) in 55 shifts of atoms at interfaces or defects (with the right sign in 50 of the 51 of 0.3 eV or more), 0.33 eV (12.1%) in 16 shifts between layers (with the right sign in 16 of the 16 of 0.3 eV or more) and 0.42 eV (42% of a typical shift of 1 eV) in 38 lines counted from another element's or from a metal's Fermi level. Our marks are 25% with nine right signs in ten for each of the first two groups, and 0.5 eV for the third. By those, the first misses. Without GeO₂'s values, whose miss led us to change Ge's PAW file, the first group was 0.29 eV (26.6%) off, and the first misses. 49 more measured values have no calculated one. A measured peak's assignment to a bonding is itself often inferred, and some were measured on another shell, as Ga's and Ge's 3d. Of the shifts in the first two groups, Ge's 5 were 0.70 eV (39%) off, too small; O's 12 were 0.50 eV (32.1%) off. As a test of the frozen core, HSE06's shifts between gas molecules were set against all-electron ΔSCF in PySCF: F 1s was, on average over 9 shifts, 0.05 eV (3%) off, mostly too large; Ge 2p was, on average over 4 shifts, 0.04 eV (1%) too large; O 1s was, on average over 15 shifts, 0.02 eV (1%) off. In r²SCAN, a cell of twice the area moved six shifts in three clean stacks by up to 0.04 eV (4% of a shift of 1 eV), and a 4 × 4 mesh of k-points by up to 0.01. A shift between two layers includes this model's interface dipole. Its error can only be judged from the band offsets, which have the functional's own error too. In our DFT code's HSE06 its barrier for electrons from Si₀.₂₅Ge₀.₇₅ into amorphous SiO₂, as a mean over its interfaces, is 0.81 eV (26%) under one laboratory's measurement. Over this study's defects the size checks average 0.02, 0.03 and 0.07 eV at charges 0, ±1 and ±2 (about 9, 3 and 6% of the initial-state changes), though far-reaching forms have none. At ±3 and ±4, where few have one, the correction for the defect's images averages 0.4 eV (25%). No higher charge has one, so those are the least sure. ", "conventions": "A shift is positive where the binding energy is higher, and counts from a layer's mean line in the clean stack: Ge 2p from that of the Si₀.₂₅Ge₀.₇₅ and O 1s from that of the amorphous SiO₂. A mean line is that of the layer's regular inner atoms, with their mean initial state and the mean screening of up to three of them. A shift's initial-state part is that of the core's Kohn–Sham level in the ground state, and its final-state part is the rest, which comes from how the hole is screened. Each binding energy is calculated as a difference from the same line in a gas, and put on an absolute scale by the measured F 1s at 694.23 eV in HF (as given in Huang, J. Chem. Theory Comput., 20, 7990, 2024) and O 1s at 539.9 eV in H₂O (as given in Huang, J. Chem. Theory Comput., 20, 7990, 2024). A shift uses no measured value. The valence edge of Si₀.₂₅Ge₀.₇₅ is its bulk's, at the layer's middle in the clean stack, in each functional's own bands, and a crystal's includes spin–orbit coupling. Its distance from this cell's last filled level is our DFT code's, with r²SCAN's for PBEsol. A measurement from the Fermi level is higher by that level's height over the edge. An IAO charge is an atom's charge in our DFT code's intrinsic atomic orbitals, in HSE06, without the hole. Atoms keep their numbers in the clean stack. A depth counts from the plane that divides two layers, which an interface's own atoms can lie on either side of. Both interfaces are relaxed Si₀.₂₅Ge₀.₇₅(001) under SiO₂. Added atoms follow the last. A change is an atom's binding energy with the defect, less its own in the clean stack. Places in Å count from the defect's centre, with z across the layers.", "mean_lines_of_the_clean_stack": [{"line": "Ge 2p", "layer": "Si₀.₂₅Ge₀.₇₅", "inner_atoms": 56, "of_which_a_hole_counts_in_the_mean": 1, "shift_eV": "the zero", "Ge 2p binding energy from the valence edge of Si₀.₂₅Ge₀.₇₅, less that of gaseous GeH₄ from the vacuum, eV": {"HSE06": -7.66, "r²SCAN": -7.57, "PBEsol": -7.34}, "standard_deviation_of_their_initial_state_shifts_in_PBEsol_eV": 0.05, "slope_of_the_layer's_initial_state_shifts_along_z_in_PBEsol_eV_per_nm": 0.03, "part of the line that is screening by the other layers, in the continuum model, eV": 0.02}, {"line": "O 1s", "layer": "amorphous SiO₂", "inner_atoms": 32, "of_which_a_hole_counts_in_the_mean": 3, "shift_eV": "the zero", "O 1s binding energy from the valence edge of Si₀.₂₅Ge₀.₇₅, eV": {"HSE06": 532.89, "r²SCAN": 533.16, "PBEsol": 533.29}, "standard_deviation_of_their_initial_state_shifts_in_PBEsol_eV": 0.12, "slope_of_the_layer's_initial_state_shifts_along_z_in_PBEsol_eV_per_nm": 0.03, "part of the line that is screening by the other layers, in the continuum model, eV": -0.24}], "the_same_atoms_in_the_clean_stack": [{"atom": "Ge5", "place": "0.5 Å into the Si₀.₂₅Ge₀.₇₅ from interface 2", "bonds_angstrom": {"H112": 1.525, "Si4": 2.437, "Ge14": 2.468, "Ge13": 2.481}, "iao_charge": -0.03, "Ge 2p shift, eV": {"HSE06": 0.19, "r²SCAN": 0.19, "PBEsol": 0.15}, "parts_of_PBEsol's_shift_eV": {"initial_state": -0.09, "final_state": 0.24}}, {"atom": "O161", "place": "2.1 Å into the amorphous SiO₂ from interface 2", "bonds_angstrom": {"Si126": 1.61, "Si138": 1.617}, "bond_angles_degrees": [134], "iao_charge": -0.92, "O 1s shift, eV": {"HSE06": -0.46, "r²SCAN": -0.48, "PBEsol": -0.47}, "parts_of_PBEsol's_shift_eV": {"initial_state": -0.09, "final_state": -0.38}}], "with_the_defect": [{"charge": "0", "net_spin_moment_mu_B": 0, "Fermi levels at which our DFT code's HSE06 has it lowest of the charges that stayed at the defect, in eV over the valence edge of Si₀.₂₅Ge₀.₇₅ where that layer comes nearest, in a gap of 0.83 eV": [0.0, 0.83], "place": "0.2 Å into the amorphous SiO₂ from interface 2", "new_bonds_angstrom": {"Ge5–F213": 1.75}, "atoms_with_a_hole": [{"atom": "F213", "which": "added", "place": "1.0 Å into the amorphous SiO₂ from interface 2", "bonds_angstrom": {"Ge5": 1.751}, "iao_charge": -0.53, "F 1s binding energy from the valence edge of Si₀.₂₅Ge₀.₇₅, eV": {"HSE06": 683.96, "r²SCAN": 684.22, "PBEsol": 684.37}}, {"atom": "Ge5", "which": "bonded to the added F", "place": "0.5 Å into the Si₀.₂₅Ge₀.₇₅ from interface 2", "bonds_angstrom": {"F213": 1.751, "Si4": 2.452, "Ge14": 2.47, "Ge13": 2.496}, "iao_charge": 0.47, "Ge 2p shift, eV": {"HSE06": 0.83, "r²SCAN": 0.8, "PBEsol": 0.71}, "parts_of_PBEsol's_shift_eV": {"initial_state": 0.29, "final_state": 0.42}, "change_eV": {"HSE06": 0.65, "r²SCAN": 0.61, "PBEsol": 0.56}, "parts_of_PBEsol's_change_eV": {"initial_state": 0.38, "final_state": 0.18}}, {"atom": "O161", "which": "3.5 Å from the defect's centre", "place": "2.2 Å into the amorphous SiO₂ from interface 2", "bonds_angstrom": {"Si126": 1.606, "Si138": 1.611}, "bond_angles_degrees": [135], "iao_charge": -0.91, "O 1s shift, eV": {"HSE06": -0.57, "r²SCAN": -0.58, "PBEsol": -0.57}, "parts_of_PBEsol's_shift_eV": {"initial_state": -0.22, "final_state": -0.35}, "change_eV": {"HSE06": -0.11, "r²SCAN": -0.1, "PBEsol": -0.1}, "parts_of_PBEsol's_change_eV": {"initial_state": -0.14, "final_state": 0.04}}], "near_atoms_angstrom": {"F213": [0.37, 0.22, -0.76], "Ge5": [-0.37, -0.22, 0.76], "Si4": [-2.03, -1.86, 0.02], "Ge14": [1.35, -1.16, 2.27], "O157": [1.55, 2.56, 0.02], "Ge13": [-1.34, 1.62, 2.14], "O191": [-2.08, -2.01, -1.61], "O161": [-0.3, 2.87, -1.93], "O207": [2.41, -2.79, -0.32], "O111": [-1.68, -3.29, 0.7], "Si126": [0.97, 3.5, -1.18], "O110": [-3.47, -1.46, 0.68], "Si8": [3.07, -2.2, 1.05], "O168": [-2.58, 3.06, -0.61], "Si138": [-1.86, 3.25, -2.05], "Ge23": [0.03, -2.75, 3.55], "Ge18": [-2.84, 0.27, 3.54], "O175": [3.85, 1.61, -2.12], "O148": [2.14, 3.64, -2.29]}, "PBEsol's initial-state changes of the near atoms' lines, with no hole, eV": {"Ge5 2p": 0.38, "Si4 2p": 0.03, "Ge14 2p": 0.01, "O157 1s": -0.1, "Ge13 2p": 0.02, "O191 1s": 0.02, "O161 1s": -0.14, "O207 1s": -0.03, "O111 1s": 0.05, "Si126 2p": -0.07, "O110 1s": 0.04, "Si8 2p": 0.0, "O168 1s": -0.03, "Si138 2p": -0.07, "Ge23 2p": 0.03, "Ge18 2p": 0.04, "O175 1s": -0.06, "O148 1s": -0.07}}], "agreement_of_the_functionals_on_the_changes": {"margin": 0.1, "all methods": {"on_each_atom's_sign": {"agree": 1, "disagree": 0, "too_close_to_tell": 1}, "on_each_pair's_order": {"agree": 1, "disagree": 0}}, "r²SCAN against HSE06": {"on_each_atom's_sign": {"agree": 1, "disagree": 0, "too_close_to_tell": 1}, "on_each_pair's_order": {"agree": 1, "disagree": 0}, "mean_difference": -0.015, "mean_absolute_difference_as_percent_of_the_mean_size": 6.6, "mean_absolute_difference_in_changes_between_atoms_as_percent_of_their_mean_size": 6.6}, "PBEsol against HSE06": {"on_each_atom's_sign": {"agree": 1, "disagree": 0, "too_close_to_tell": 1}, "on_each_pair's_order": {"agree": 1, "disagree": 0}, "mean_difference": -0.04, "mean_absolute_difference_as_percent_of_the_mean_size": 13.2, "mean_absolute_difference_in_changes_between_atoms_as_percent_of_their_mean_size": 13.2}}, "median minutes for one hole on 32 CPUs, with each functional starting from the last one's orbitals": {"PBEsol": 6.1, "r²SCAN": 7.6, "HSE06": 43.6}, "run_times": ["single points of the ground state in VASP, in PBEsol, then r²SCAN, then HSE06, 2 runs (212 atoms): 4,160 to 4,339 s each on 32 vCPUs (AMD EPYC, Intel Xeon).", "single points with a core hole in VASP, in PBEsol, then r²SCAN, then HSE06, 9 runs (212 atoms): 2,620 to 5,149 s each on 32 vCPUs (AMD EPYC, Intel Xeon)."]}